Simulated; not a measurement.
{"formula": "Bi2S3", "space_group": "Pnma", "property": "relaxed structure and ground state", "method": {"name": "MS2", "program": "VASP 6.6.1", "in_general": "The crystal is relaxed with density functional theory in VASP, a plane-wave PAW code, using MS2, a meta-GGA functional, with spin. DFT starts from a learned potential's guess (PET-MAD or PET-OMat) where that lies near the starting structure, and from the starting structure too where the guess goes far. A few collinear magnetic orders are tried wherever a moment survives, and the relaxation keeps the starting symmetry unless such an order lowers it. All this is at 0 K, for perfectly ordered crystals, without zero-point energy, spin–orbit coupling, a Hubbard U or long-range dispersion forces. VASP gives the energies, forces and stresses, and our own optimiser moves the atoms and the cell, with the stress corrected for the finite cutoff. In our tests, runs on one structure settled in states up to 0.17 eV per atom apart, and volumes were up to 8% too small.", "caveats": ["Spin–orbit coupling, which is left out, may narrow or close this gap. In our tests on 266 insulators with bismuth, pooled over methods from PBE and r²SCAN to hybrids and G₀W₀, it took 0.45 eV off the gap in the median, and up to 1.7."]}, "structure": {"cell": {"a": 11.43, "b": 3.974, "c": 11.097}, "sites": [["Bi", "4c", 0.0158, 0.25, 0.1751], ["Bi", "4c", 0.3396, 0.25, 0.9688], ["S", "4c", 0.0476, 0.25, 0.6286], ["S", "4c", 0.2135, 0.25, 0.3082], ["S", "4c", 0.3776, 0.25, 0.5563]], "relaxed_in": "MS2", "starting_structure": "a measured one from the Crystallography Open Database", "before_relaxation": {"space_group": "Pnma", "cell": {"a": 11.354, "b": 3.991, "c": 11.188}, "sites": [["Bi", "4c", 0.0167, 0.25, 0.1744], ["Bi", "4c", 0.3408, 0.25, 0.9659], ["S", "4c", 0.0492, 0.25, 0.6287], ["S", "4c", 0.2171, 0.25, 0.308], ["S", "4c", 0.3752, 0.25, 0.5575]]}}, "values": {"volume_Å3_per_atom": 25.2, "density_g_per_cm3": 6.77, "formation_energy_eV_per_atom": -0.387, "band_gap_eV": 1.59, "least_direct_gap_eV": 1.61, "magnetic_order": "none"}, "measured": ["Measured at an unlisted temperature: a = 11.354 Å, b = 3.991 Å and c = 11.188 Å (Kyono and Kimata, American Mineralogist 89, 932, 2004; COD 9003474). The relaxed volume is 0.6% smaller. In the measured cell, the relaxed fractional coordinates put every atom within 0.05 Å of its measured place."], "notes_on_the_results": {"notes": ["Relaxed Bi₂S₃: space group Pnma, 20 atoms in the primitive cell, 25.20 Å³ per atom, 6.77 g/cm³", "Neighbours: Bi1 has 6 S at 2.68 to 3.04 Å [1 more S at 3.46 Å]. Bi2 has 7 S (5 at 2.61 to 2.96 and 2 at 3.32 Å). S1 has 5 Bi (1 at 2.61, 2 at 2.96 and 2 at 3.04 Å). S2 has 3 Bi (1 at 2.70 and 2 at 2.74 Å). S3 has 5 Bi (2 at 2.68, 1 at 3.02 and 2 at 3.32 Å, the nearest two 96° apart). The shortest Bi–Bi distance is 3.97 Å.", "The strongest bonds, judged by their lengths, form layers, and the shortest contact between those is Bi–S at 3.32 Å.", "Formation energy: −0.387 eV per atom, from rhombohedral Bi (space group R-3m) and orthorhombic S₈ (space group Fddd).", "Magnetism: no moments survive from a start with parallel spins.", "Band gap (MS2): 1.59 eV, indirect, from a point near k = (0.35, 0, 0) to a point near k = (0, 0, 0.18). At their nearest, the two edges' k-points lie 0.22 Å⁻¹ apart. The least direct gap is 1.61 eV, at a point near k = (0, 0, 0.22). Spin–orbit coupling, which is left out, may narrow or close this gap. In our tests on 266 insulators with bismuth, pooled over methods from PBE and r²SCAN to hybrids and G₀W₀, it took 0.45 eV off the gap in the median, and up to 1.7. Here k is in the reciprocal axes of the conventional cell."]}, "run_times": {"this_calculation": ["VASP, MS2 single point (20 atoms, 12 k-points, spin-polarised, light settings): 10 min on 4 vCPUs (Intel Xeon).", "The learned potential PET-OMat, finite-difference Hessian to precondition DFT's relaxation, 2 runs (20 atoms): 11 to 12 s each on 4 vCPUs (AMD EPYC).", "VASP, MS2 relaxation, 2 runs (20 atoms): 6.6 min (40 k-points, 3 steps) and 9.7 min (12 k-points, 5 steps) on 16 vCPUs (AMD EPYC).", "VASP, MS2 single point with band energies (20 atoms, 20 k-points, bands at 110 k-points): 54 min on 16 vCPUs (AMD EPYC).", "Together these used 20 vCPU-hours."]}}